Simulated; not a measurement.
{"step": "Ti(CH3)2Cp2* + H* → Ti(CH3)Cp2* + CH4*", "abbreviations": {"Cp": "cyclopentadienyl, C5H5"}, "face": "C54-TiSi₂(111)", "about": "Part of a network of reactions for the thermal atomic layer deposition of TiSi2 on itself. The slab was cut from the crystal at rev-vdW-DF2's lattice (a = 4.805, b = 8.267, c = 8.541 Å), and is 6.9 Å thick, with its lowest 42% of atoms held and Si outermost. In rev-vdW-DF2 it had the lowest surface energy of 26 endings of 9 low-index faces that aren't polar, each in its smallest cell, at chemical potentials midway between those of the film's equilibria with its two neighbouring solids. In rev-vdW-DF2's tests of this slab with Cl, CO and an adatom, a finer k-mesh than the energies' moved an energy of adsorption by up to 0.01 eV (1.1%), a wider cell (where the site was the same) by 0.006 eV (0.5%), and more held layers by 0.04 eV (3.5%), where the percentages are of those energies' mean size. The film is taken to be this form of the crystal, though it may grow in another, or be amorphous.", "method": "Plane-wave PAW DFT in our DFT code. rev-vdW-DF2 made the structures and vibrations, from starts that learned potentials proposed, and r²SCAN+rVV10, optB88-vdW and RPBE are single points on those structures. optB88-vdW is close kin to rev-vdW-DF2, so their agreement shows little, and RPBE has no dispersion, so it binds large fragments too weakly. A star marks what is adsorbed. Each fragment is alone in its cell on a clean face, where a film that grows is crowded and rough. Energies are electronic, with no zero-point energy unless they say so. The slab is Ti32Si64, with its lowest 40 atoms held, in a cell of 1.82 nm² by 27.5 Å, with a dipole correction. Its k-mesh is 2×2 shifted for structures and 2×2 shifted for energies, which are extrapolated from a Gaussian smearing of 0.2 eV. Each energy had a search for lower electronic states. rev-vdW-DF2's also tested for a magnet, and the other methods have spin only where it found one. Wavenumbers are with the slab held still, so by the reduced mass the stretch of a bond to one of its atoms is too low, by up to about half where that atom is much the lighter. Reactants and products are each at their lowest found, and apart, from runs that aren't among those timed here. For a metal complex that any cycle doses, a whole silane, H2, O2, O3 and N2O, that is only among the forms in which it lands from the gas. Atoms count as bonded within 1.22 times the sum of their covalent radii plus 0.1 Å, and hollows of different stacking aren't told apart.", "search": "The learned potential PET-MAD began 18 scans and 40 guesses with the bonds half made, and refined the lowest, which it also tried at 24 other places. Another learned potential climbed from 32 copies of the lowest tops. DFT tried 2 of the lowest paths, and a lower one may exist. Moves between sites and conformers are taken to be faster than the step. One calculator jumped between all these structures, which is the likely cause of any warning on its trajectory's energy.", "known_errors": ["Against 15 barriers of small molecules on Ru, Rh, Ir and NiAl, derived from measurements (three are those of functionals that match molecular beams, one of them RPBE), the mean absolute error was 0.41 eV (46% of the mean size) in rev-vdW-DF2, 0.50 (55%) in r²SCAN+rVV10, 0.35 (39%) in optB88-vdW and 0.16 (18%) in RPBE. On average rev-vdW-DF2 put the 7 from the gas 0.56 eV (77%) too low, the 5 splittings on the surface 0.29 eV (31%) too low and the 3 recombinations 0.28 eV (22%) too high. In rev-vdW-DF2, 29 differences between them of over 0.2 eV (0.87 on average) were 58% off, and 86% had the right sign. So rev-vdW-DF2 missed our pass mark (0.2 eV and 25%, with differences under 50% off and 85% right in sign). RPBE met it. Trends between faces are barely tested. No measured case had a halogen, a precursor or a large ligand, or was on Mo or a silicide.", "In all 26 whole reactions that were checked against tabulated enthalpies (of metal halides, carbonyls and RuO₄), all four methods put the way from the gaseous precursor to the film too far uphill, by a mean 1.6 to 1.9 eV a molecule (47% to 57% of the mean size). Their spread doesn't show this error, and how it's shared among the steps is unknown.", "A random 162 steps were searched again on PET-MAD alone, about three times as hard and from another seed. In rev-vdW-DF2 its top was over 0.1 eV lower (about 14% of a typical barrier) in 24, and that much higher in 11. Only 10 of the lower ones were converged saddles that lead to the products, and those were at most 0.5 eV lower.", "As a test of the program alone, VASP made r²SCAN+rVV10 single points on the same structures for 1099 steps of smaller fragments without spin. Its barriers differed from our DFT code's by a mean 0.004 eV (0.6% of their mean size), and by at most 0.03."], "outcome": "The top is a saddle that was converged on DFT's forces, with a negative curvature along its mode. DFT relaxations from its two sides gave the structures before and after it. Those could stop at 0.05 eV/Å, so either may be a shelf and no true minimum.", "top_above_the_reactants_eV": {"rev-vdW-DF2": 0.95, "r²SCAN+rVV10": 0.97, "optB88-vdW": 1.04, "RPBE": 0.97, "range": "0.09 eV, 9% of their mean size (0.09 eV without RPBE)"}, "reaction_energy_eV": {"rev-vdW-DF2": -0.98, "r²SCAN+rVV10": -0.94, "optB88-vdW": -0.96, "RPBE": -1.0, "range": "0.06 eV, 6% of their mean size (0.04 eV without RPBE)", "signs": "agree"}, "rates": {"about": "By transition-state theory, at kT/h over the highest in free energy of the top and the two sides, with no tunnelling, diffusion or count of equivalent paths. Where two fragments meet, a constant is per site, and is to be multiplied by both coverages. The adsorbate's atoms vibrate harmonically on a rigid slab, with imaginary modes and those under 50 cm⁻¹ raised to that, which understates the entropy of what is loosely bound.", "°C": [200, 300, 400], "forward": {"rev-vdW-DF2_zero_point_change_to_the_top_eV": -0.02, "rev-vdW-DF2_prefactor_over_the_top_at_300_°C_per_s": "3.1e+12", "log10_rate_constant_per_s": {"rev-vdW-DF2": [2.5, 4.3, 5.6], "r²SCAN+rVV10": [2.4, 4.2, 5.4], "optB88-vdW": [1.7, 3.6, 5.0], "RPBE": [2.3, 4.1, 5.4], "range": [0.8, 0.7, 0.6], "range_without_RPBE": [0.8, 0.7, 0.6]}}, "backward": {"rev-vdW-DF2_zero_point_change_to_the_top_eV": -0.12, "rev-vdW-DF2_prefactor_over_the_top_at_300_°C_per_s": "6.8e+09", "log10_rate_constant_per_s": {"rev-vdW-DF2": [-9.4, -6.1, -3.8], "r²SCAN+rVV10": [-9.2, -5.9, -3.6], "optB88-vdW": [-10.1, -6.6, -4.2], "RPBE": [-9.8, -6.4, -4.0], "range": [0.9, 0.7, 0.6], "range_without_RPBE": [0.9, 0.7, 0.6]}}}, "in_rev-vdW-DF2": {"apart": {"Ti(CH3)2Cp2*": "no bond to the slab", "H*": "H to 1 Si and 1 Ti", "Ti(CH3)Cp2*": "Ti to 1 Si", "CH4*": "no bond to the slab"}, "along_the_path": {"before": {"eV_against_the_top_on_the_structures_mesh": -0.87, "parting_Ti1–C2_Å": 2.17, "forming_C2–H30_Å": 3.74, "bonded": "H to 1 Si and 1 Ti"}, "top": {"eV_against_the_top_on_the_structures_mesh": 0.0, "parting_Ti1–C2_Å": 2.47, "forming_C2–H30_Å": 1.59, "bonded": "H to 1 Si and 1 Ti"}, "after": {"eV_against_the_top_on_the_structures_mesh": -1.15, "parting_Ti1–C2_Å": 4.0, "forming_C2–H30_Å": 1.1, "bonded": "no bond to the slab"}}, "at_the_top": {"bonds_to_the_slab_Å": {"H30–Si(s)": [1.8], "H30–Ti(s)": [1.95]}, "own_bonds_Å": {"Ti1–C2": 2.47, "Ti1–C6": 2.17, "Ti1–C10": 2.39, "Ti1–C12": 2.43, "C10–C12": 1.41, "Ti1–C14": 2.42, "C12–C14": 1.42, "Ti1–C16": 2.4, "C14–C16": 1.41, "Ti1–C18": 2.36, "C10–C18": 1.42, "C16–C18": 1.42, "Ti1–C20": 2.35, "Ti1–C22": 2.37, "C20–C22": 1.43, "Ti1–C24": 2.42, "C22–C24": 1.41, "Ti1–C26": 2.42, "C24–C26": 1.42, "Ti1–C28": 2.39, "C20–C28": 1.42, "C26–C28": 1.42}, "bader_charge_e": -0.03, "bader_charges_e": {"Ti1": 1.66, "C2": -0.38, "C6": -0.37, "C10": -0.11, "C12": -0.13, "C14": -0.15, "C16": -0.12, "C18": -0.15, "C20": -0.15, "C22": -0.14, "C24": -0.14, "C26": -0.12, "C28": -0.11}, "work_function_eV": {"clean": 4.68, "with_it": 3.71}, "d_band_centre_of_the_bonded_atoms_when_clean_eV": 1.13, "largest_move_of_a_slab_atom_Å": 0.16, "wavenumbers_cm-1": "1016i 33 43 49 61 69 79 83 102 178 196 197 226 237 245 256 277 290 305 311 343 373 407 470 528 539 590 591 596 599 645 684 799 810 812 818 820 829 830 833 834 836 871 900 906 912 914 948 1008 1010 1015 1017 1053 1056 1061 1062 1128 1133 1134 1250 1252 1276 1296 1335 1363 1367 1368 1372 1400 1406 1429 1430 1434 1435 2918 2924 2992 3008 3103 3104 3109 3127 3128 3133 3136 3145 3154 3159 3165 3167", "structure_Å": "Ti1 0.00 0.00 3.99; C2 0.23 -1.29 1.91; H3 -0.59 -1.92 2.27; H4 0.00 -0.29 1.51; H5 1.25 -1.53 2.20; C6 0.02 -1.90 5.04; H7 0.91 -2.47 4.73; H8 0.07 -1.78 6.13; H9 -0.87 -2.50 4.81; C10 2.17 -0.07 4.99; H11 2.51 -0.96 5.52; C12 2.39 0.22 3.63; H13 2.94 -0.39 2.92; C14 1.80 1.48 3.34; H15 1.78 1.98 2.37; C16 1.24 1.98 4.54; H17 0.73 2.93 4.66; C18 1.45 1.01 5.56; H19 1.12 1.09 6.60; C20 -1.67 1.29 5.02; H21 -1.43 1.88 5.90; C22 -1.59 1.73 3.66; H23 -1.26 2.71 3.31; C24 -2.02 0.67 2.84; H25 -2.08 0.70 1.75; C26 -2.37 -0.42 3.67; H27 -2.71 -1.40 3.32; C28 -2.16 -0.04 5.01; H29 -2.33 -0.66 5.89; H30 0.48 -2.21 0.64; Ti(s) 0.07 -1.05 -0.87; Si(s) 0.82 -3.40 -0.67"}}, "notes": ["Ti(CH3)2Cp2* is taken as it lands from the gas, with no full bond from its Ti to the slab. A form with one may be much lower, and may be the one in which it lands on another face.", "Whatever has over nine atoms other than H is in a wider cell than the rest. Each energy is taken against its own cell's clean slab."], "run_times": ["a search for a fragment's poses with the learned potential PET-MAD (125 atoms): 930 s on 16 vCPUs (AMD EPYC).", "a search for a step's saddles with the learned potential PET-MAD (126 atoms): 3,158 s on 16 vCPUs (Intel Xeon).", "rev-vdW-DF2 search for a saddle and its ends in our DFT code, with the learned potential PET-MAD choosing the steps, 2 runs (126 atoms): 2,570 to 8,150 s each on 16 vCPUs (Intel Xeon).", "rev-vdW-DF2 relaxation of a slab in our DFT code (96 atoms): 48 s on 16 vCPUs (AMD EPYC).", "rev-vdW-DF2 single point on a slab in our DFT code, with a search for lower electronic states, 3 runs (96 to 126 atoms): 40 to 307 s each on 16 vCPUs (AMD EPYC, Intel Xeon).", "r²SCAN+rVV10 single point on a slab in our DFT code, with a search for lower electronic states, 2 runs (96 to 126 atoms): 135 to 346 s each on 16 vCPUs (AMD EPYC, Intel Xeon).", "optB88-vdW single point on a slab in our DFT code, with a search for lower electronic states, 2 runs (96 to 126 atoms): 42 to 49 s each on 16 vCPUs (AMD EPYC).", "RPBE single point on a slab in our DFT code, with a search for lower electronic states, 2 runs (96 to 126 atoms): 27 to 30 s each on 16 vCPUs (AMD EPYC).", "searches for saddles and their ends with a learned potential, and not DFT (126 atoms): 23 s on one shared H100.", "rev-vdW-DF2 force constants of an adsorbate by finite differences in our DFT code, 5 runs (126 atoms): 1,247 to 4,036 s each on 16 vCPUs (AMD EPYC, Intel Xeon)."]}